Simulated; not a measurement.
{"formula": "In3AsSe3", "space_group": "Cm", "property": "electric field gradients and quadrupole couplings", "method": {"name": "r²SCAN+rVV10", "program": "dft", "known_error": "In our tests on 74 crystals, 83 quadrupole couplings of various elements lay typically 10% from the measured ones, and within 25% four times in five, though small ones can be far off."}, "notes": ["The gradients are for atoms at rest. Vzz is the tensor's principal value of largest size. A coupling is the size of eQVzz/h, for the isotope's tabulated quadrupole moment Q (Stone, IAEA, INDC(NDS)-0833, 2021). A site's number counts its element's sites in the structure's order.", "Spin–orbit coupling is left out, which can move the gradients at and beside In. In our tests it moved some heavy elements' by next to nothing, and Bi's in Bi₂Se₃ by over half."], "caution": "Some of these results are doubtful; see the notes after them.", "values": {"sites": {"In1": {"Vzz_1e21_V_per_m2": 9.32, "asymmetry": 0.78, "isotope": "115In", "quadrupole_coupling_size_MHz": 174, "highest_NQR_line_MHz": 27.5}, "In2": {"Vzz_1e21_V_per_m2": -9.35, "asymmetry": 0.35, "isotope": "115In", "quadrupole_coupling_size_MHz": 175, "highest_NQR_line_MHz": 28.8}, "In3": {"Vzz_1e21_V_per_m2": -5.7, "asymmetry": 0.25, "isotope": "115In", "quadrupole_coupling_size_MHz": 106, "highest_NQR_line_MHz": 17.6}, "As": {"Vzz_1e21_V_per_m2": 3.51, "asymmetry": 0.95, "Vzz_axis": "at 13° to its shortest bond (to In)", "isotope": "75As", "quadrupole_coupling_size_MHz": 26.4, "highest_NQR_line_MHz": 15.0}, "Se1": {"Vzz_1e21_V_per_m2": -36.2, "asymmetry": 0.19}, "Se2": {"Vzz_1e21_V_per_m2": -12.7, "asymmetry": 0.07}, "Se3": {"Vzz_1e21_V_per_m2": -13.4, "asymmetry": 0.37}}}, "structure": {"cell": {"a": 13.843, "b": 4.15, "c": 7.223, "beta": 100.01}, "sites": [["In", "2a", 0, 0, 0], ["In", "2a", 0.2284, 0, 0.7636], ["In", "2a", 0.488, 0, 0.4963], ["As", "2a", 0.4214, 0, 0.8108], ["Se", "2a", 0.1847, 0, 0.0885], ["Se", "2a", 0.6791, 0, 0.5335], ["Se", "2a", 0.9122, 0, 0.299]], "relaxed_in": "r²SCAN+rVV10", "starting_structure": "a calculated one from the Materials Project"}, "ground_state": {"method": "r²SCAN+rVV10", "program": "dft", "energy_above_hull_meV_per_atom": 18, "magnetic_order": "none"}, "notes_on_the_results": {"notes": ["By Löwdin's projections, As's p orbital along the axis of Vzz holds 1.23 electrons, and the two across it 1.28 each on average. These counts move charge from anions to cations, so they compare only between sites with like neighbours, and to about 0.03 electron. So small an imbalance says little about the gradient.", "Where the asymmetry is near 1, Vzz's sign and axis say little.", "The remaining notes are on the crystal's structure and ground state.", "In r²SCAN+rVV10, a gap as narrow as this crystal's is often half the real one, or less."]}, "run_times": {"this_property": ["r²SCAN+rVV10 single point with electric field gradients (7 atoms, 200 k-points): 26 s on 4 vCPUs (AMD EPYC).", "r²SCAN+rVV10 single point (7 atoms, 200 k-points): 25 s on 4 vCPUs (AMD EPYC).", "Together these used 3.4 vCPU-minutes."]}}